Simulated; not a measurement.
{"formula": "Ba2CoTaO6", "space_group": "Immm", "property": "altermagnetism and spin splitting", "method": {"name": "r²SCAN+U (U = 2.3 eV on Co)", "program": "dft", "known_error": "Its classing of a given order agreed with a second analysis for all 137 antiferromagnets in our tests, so it is as sure as the calculated order and structure."}, "notes": ["These values belong to the calculated collinear order, which may well not be the real one, and another order would have others.", "In the calculated order, spins are opposed in all of the Co–Co pairs at 5.66 Å and in none at 5.71 Å. The real crystal's pattern can be another.", "The values leave out spin–orbit coupling.", "The remaining notes are on the crystal's structure and ground state.", "In our tests on oxides, the gap in r²SCAN with a U missed measured ones by 0.5 eV on average, and was about as often too wide as too narrow.", "r²SCAN+U can choose the wrong magnetic order, or give one to a crystal that really has none.", "With a U, an order of the d orbitals can distort a crystal far more than it really does."], "caution": "The crystal's structure or ground state is in some doubt; see the notes after the results.", "structure": {"cell": {"a": 5.661, "b": 5.711, "c": 8.184}, "sites": [["Ba", "4i", 0, 0, 0.2491], ["Co", "2b", 0, 0.5, 0.5], ["Ta", "2d", 0.5, 0, 0.5], ["O", "4j", 0.5, 0, 0.257], ["O", "8n", 0.25, 0.2524, 0]], "relaxed_in": "r²SCAN+U (U = 2.3 eV on Co)", "starting_structure": "a calculated one from the Open Quantum Materials Database"}, "values": {"is_altermagnet": false, "largest_spin_moment_within_a_sphere_μB": 3.05}, "ground_state": {"method": "r²SCAN+U", "program": "dft", "energy_above_hull_meV_per_atom": 32, "magnetic_order": "antiferromagnetic", "kind_of_order_is_decided_in_this_method": false}, "notes_on_the_results": {"notes": ["It isn't an altermagnet, since a translation takes one spin's atoms to the other's, which makes the two spins' bands the same at every k-point. None of the orders that were searched is one.", "The remaining notes are on the crystal's structure and ground state.", "The crystal's structure is within 0.1 Å of space group I4/mmm.", "The crystal's relaxation began in space group I4/mmm with 10 atoms in the primitive cell, and didn't keep that symmetry.", "The crystal lies 32 meV per atom above another structure of this formula, one built by analogy with a form of Ba₂CrTaO₆, in space group P6_3/mmc."]}}